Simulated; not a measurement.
{"formula": "MgO", "space_group": "P4_2/mnm", "property": "spin–orbit splittings at the band edges", "method": {"name": "r²SCAN with spin–orbit coupling", "program": "dft", "known_error": "In our tests on 11 semiconductors with no atom heavier than tellurium, r²SCAN's split-off energies were typically 5% under the measured ones (in Carrier and Wei, arXiv:cond-mat/0403409), while its gaps are usually too narrow, and its spin splittings have had only one test against measurement (Sakano et al., arXiv:1205.3005)."}, "notes": ["The bands, and so the gap, were made self-consistent with spin–orbit coupling, with no atom moved.", "The crystal has an inversion, which with time reversal keeps every level twofold, so no band's spins are split.", "Coordinates of k are in the reciprocal axes of the conventional cell.", "The remaining notes are on the crystal's structure and ground state.", "The gap in r²SCAN is typically 20 to 30% too narrow, by our tests."], "values": {"r²SCAN_gap_without_the_coupling_eV": 4.16, "r²SCAN_gap_with_the_coupling_eV": 4.16, "valence_top_at": "near k = (0.08, 0.08, 0)", "conduction_bottom_at": "Γ", "valence_spin_splitting_meV": 0, "valence_spin_splitting_coefficient_α_eV_Å": 0, "conduction_spin_splitting_meV": 0, "conduction_spin_splitting_coefficient_α_eV_Å": 0}, "measured": ["Measured on MgO (Fm-3m): band gap 7.8 eV.", "Measured on MgO (magnesia, Fm-3m): band gap 7.8 eV.", "Measured on MgO (phase not stated): band gap 7.8 eV (bulk value, approximate)."], "structure": {"cell": {"a": 5.499, "c": 3.267}, "sites": [["Mg", "4f", 0.1791, 0.1791, 0], ["O", "4g", 0.1836, 0.8164, 0]], "relaxed_in": "r²SCAN", "starting_structure": "a calculated one from the Alexandria database"}, "ground_state": {"method": "r²SCAN", "program": "dft", "energy_above_hull_meV_per_atom": 140, "magnetic_order": "none"}, "notes_on_the_results": {"notes": ["Without the coupling, neither edge is a threefold level that lies clear of the other bands, so no split-off energy is given.", "The remaining notes are on the crystal's structure and ground state.", "The crystal lies 140 meV per atom above another structure of this formula, a measured one (COD 9006768) in space group Fm-3m."]}, "run_times": {"this_property": ["r²SCAN+SOC single point with band energies (8 atoms, 90 k-points, with a search for the band edges over many further k-points): 6 s on 16 vCPUs (AMD EPYC)."]}}